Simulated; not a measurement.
{"formula": "C6H8CuN10O2", "space_group": "P2_1/c", "property": "relaxed structure and formation energy", "method": {"name": "r²SCAN+rVV10", "program": "dft", "known_error": "On molecular and organic crystals with hydrogen in our tests, none with a Hubbard U, it put 14 formation energies 0.1 eV per atom below their measured enthalpies, and made volumes 5% too small, on average. Its competing phases and elements may have used any of our builds. Put on one zero, their energies agreed within 0.13 meV per atom in nine of ten, but about one magnetic run in fifty ended in another state."}, "notes": ["The hull is built from a list of measured and predicted phases of these elements, in the same method. Most of those were relaxed by a learned potential and then loosely by DFT, which in a few left the potential's cell as it was.", "In our tests the cohesive energies of 22 transition metals missed by 0.4 eV per atom on average, and a compound carries its elements' errors in proportion.", "The formation energy leaves out zero-point energy, which matters with so much hydrogen, and in our tests those of compounds rich in N–H bonds lay 0.06 to 0.19 eV per atom below their measured enthalpies.", "An organic compound can lie far above the hull and still keep, since its bonds change only over high barriers.", "The groups are judged by their atoms' distances, and leave out bonds to metals.", "A label such as C1 counts that element's sites, in the structure's order.", "The formation energy is relative to fcc Cu, graphite, O₂ molecules, N₂ molecules and H₂ molecules.", "Our list of phases has no other structure of this formula, so none was compared.", "r²SCAN binds monovalent Cu in oxides too weakly against divalent Cu and the metal, by about 0.1 eV for each Cu atom in our test against measurement. So it makes Cu₂O unstable against CuO and Cu, though the real one is stable.", "Without a U, the gap in r²SCAN+rVV10 of a compound with moments on an open d shell can be several times too narrow.", "r²SCAN+rVV10 can choose the wrong magnetic order, or give one to a crystal that really has none."], "caution": "Some of these results are doubtful; see the notes after them.", "structure": {"cell": {"a": 6.991, "b": 8.934, "c": 9.418, "beta": 123.29}, "sites": [["Cu", "2a", 0, 0, 0], ["C", "4e", 0.2942, 0.1948, 0.9506], ["C", "4e", 0.2837, 0.5186, 0.1333], ["C", "4e", 0.4958, 0.0396, 0.2008], ["O", "4e", 0.3317, 0.5462, 0.657], ["N", "4e", 0.0523, 0.7197, 0.7571], ["N", "4e", 0.0767, 0.1911, 0.2205], ["N", "4e", 0.0822, 0.1455, 0.8897], ["N", "4e", 0.2968, 0.204, 0.3485], ["N", "4e", 0.4871, 0.1529, 0.1028], ["H", "4e", 0.1605, 0.6054, 0.1094], ["H", "4e", 0.2141, 0.0912, 0.6312], ["H", "4e", 0.3187, 0.5212, 0.0339], ["H", "4e", 0.3675, 0.7159, 0.3546]], "relaxed_in": "r²SCAN+rVV10", "before_relaxation": {"source": "a measured one from the Crystallography Open Database", "space_group": "P2_1/c", "cell": {"a": 7.099, "b": 9.095, "c": 9.577, "beta": 123.67}, "sites": [["Cu", "2a", 0, 0, 0], ["C", "4e", 0.2864, 0.1938, 0.9475], ["C", "4e", 0.2879, 0.5239, 0.139], ["C", "4e", 0.4906, 0.0431, 0.1972], ["O", "4e", 0.3289, 0.5397, 0.6567], ["N", "4e", 0.0569, 0.7178, 0.7568], ["N", "4e", 0.0697, 0.196, 0.2191], ["N", "4e", 0.078, 0.1454, 0.8898], ["N", "4e", 0.2901, 0.2085, 0.3467], ["N", "4e", 0.48, 0.1531, 0.0996], ["H", "4e", 0.1831, 0.5969, 0.1285], ["H", "4e", 0.2291, 0.0723, 0.6344], ["H", "4e", 0.3093, 0.5347, 0.049], ["H", "4e", 0.3981, 0.7019, 0.3663]]}}, "values": {"formation_energy_eV_per_atom": -0.121, "energy_above_hull_meV_per_atom": 230, "cohesive_energy_eV_per_atom": 4.67, "band_gap_eV": 1.59, "gap_is_direct": true, "least_direct_gap_eV": 1.59, "density_g_per_cm3": 2.13, "volume_Å3_per_atom": 9.11, "magnetic_order": "ferromagnetic", "kind_of_order_is_decided_in_this_method": false, "net_moment_μB_per_formula_unit": 1.0, "covalent_groups_of_non_metals_per_formula_unit": {"C3H4N5O": 2}, "dimensions_of_bonding": 2, "is_polar": false, "nearest_neighbours_Å": {"N–H": 1.03, "C–H": 1.09, "C–O": 1.25, "N–N": 1.3, "C–N": 1.33, "Cu–N": 1.94}, "neighbours": {"Cu": "4 N (2 at 1.94 and 2 at 2.51 Å) and 2 O at 1.99 Å [CuN₄O₂ octahedron, uneven bonds, angles 84 to 96°; 2 more N at 2.98 Å]", "C1": "3 N (1 at 1.33, 1 at 1.34 and 1 at 1.38 Å)", "C2": "3 H at 1.09 Å and 1 C at 1.49 Å", "C3": "1 O at 1.25 Å, 1 N at 1.35 Å and 1 C at 1.49 Å", "O": "1 C at 1.25 Å and 1 Cu at 1.99 Å (C–O–Cu 127°)", "N1": "2 N at 1.30 and 1.34 Å (108° apart)", "N2": "2 N at 1.30 and 1.34 Å (111° apart) and 1 Cu at 2.51 Å", "N3": "1 C at 1.34 Å, 1 N at 1.34 Å (C–N–N 105°) and 1 Cu at 1.94 Å", "N4": "1 C at 1.33 Å and 1 N at 1.34 Å (C–N–N 104°)", "N5": "1 H at 1.03 Å and 2 C at 1.35 and 1.38 Å (C–N–C 125°)", "H1, H2 and H3": "1 C at 1.09 Å", "H4": "1 N at 1.03 Å, facing 1 N at 1.95 Å (N–H···N 164°)"}, "lowest_mixture_of_other_formulas": [{"formula": "NH4CH2O2N", "space_group": "Ibam", "share_of_atoms": 0.407, "formation_energy_eV_per_atom": -0.731, "structure_is_from": "the Materials Project"}, {"formula": "N2", "space_group": "P4_2/mnm", "share_of_atoms": 0.222, "formation_energy_eV_per_atom": -0.047, "structure_is_from": "the Materials Project"}, {"formula": "C3H6N6", "space_group": "P2_1/c", "share_of_atoms": 0.185, "formation_energy_eV_per_atom": -0.23}, {"formula": "C", "share_of_atoms": 0.148}, {"formula": "Cu", "share_of_atoms": 0.037}], "energy_above_that_mixture_meV_per_atom": 230}, "measured": ["Measured at an unlisted temperature: a = 7.099 Å, b = 9.095 Å, c = 9.577 Å and β = 123.67° (Liao et al., CrystEngComm, 2013; COD 7210103). The relaxed volume is 4.5% smaller. In the measured cell, the relaxed fractional coordinates put every atom but H within 0.07 Å of its measured place, and every H within 0.23 Å. A measured place of H is often rough, above all where it was found with X-rays, which hardly see H and put it too near the atom that it is bonded to.", "Measured: volume 9.53 Å³/atom (293 K, diffraction)."], "notes_on_the_results": {"notes": ["DFT reaches this structure both by itself and after a learned potential has taken the relaxation's first steps. No distortion of lower symmetry was looked for, except any that an order of spins or orbitals brings, so the crystal may be unstable against one.", "The strongest bonds, judged by their lengths, form layers, and the shortest contact between those is N–H at 1.95 Å. Between atoms other than H it is N–N at 2.96 Å.", "The relaxed crystal is itself among the listed phases, and the Materials Project or the COD lists a sample in its space group.", "The magnetic order is undecided, since the lowest states are too close to rank with confidence.", "The band gap is direct, at the zone-boundary point k = (0.5, 0, 0). Both edges of the gap belong to the minority spin. Here k is in the reciprocal axes of the conventional cell."]}, "run_times": {"relaxation_and_ground_state": ["The learned potential PET-MAD, first guess at the structure, which DFT may not use (54 atoms): 18 s on 4 vCPUs (Intel Xeon).", "r²SCAN+rVV10 single point, 11 runs: from 7 s (54 atoms, 16 k-points, light settings) to 21 s (108 atoms, 12 k-points, spin-polarised, light settings) on 16 vCPUs (AMD EPYC), summing to 2.5 min.", "r²SCAN+rVV10 relaxation, 6 runs (spin-polarised): from 21 s (54 atoms, 90 k-points, 2 steps) to 71 s (54 atoms, 24 k-points, 13 steps) on 16 vCPUs, summing to 4.1 min.", "r²SCAN+rVV10 single point with band energies, 3 runs (54 atoms, 96 k-points, spin-polarised): from 36 s (bands at 17 k-points) to 51 s (bands at 72 k-points) on 16 vCPUs (AMD EPYC), summing to 2.2 min.", "Together these used 2.4 vCPU-hours."]}}